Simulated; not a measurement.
{"formula": "YMg5Ir2", "space_group": "Immm", "property": "plasma frequency and Fermi velocity", "method": {"name": "r²SCAN", "program": "The DFT code and BoltzTraP2 26.3.1", "known_error": "In our tests on 28 metals, its plasma frequencies missed the measured ones by 13% in the median and were mostly too high, most of all in the magnets Fe and FeSn, at 1.7 and 2.6 times the measured."}, "notes": ["BoltzTraP2 interpolated the bands from 4017 irreducible k-points. The sums over the Fermi surface are at 300 K, without spin–orbit coupling. The plasma frequency is Drude's, unscreened. All electrons are taken to have one mean free path λ, which isn't calculated. Correlations that make electrons heavier are left out."], "structure": {"cell": {"a": 4.185, "b": 8.215, "c": 9.491}, "sites": [["Y", "2a", 0, 0, 0], ["Mg", "2d", 0.5, 0, 0.5], ["Mg", "8l", 0, 0.1805, 0.3291], ["Ir", "4j", 0.5, 0, 0.2247]], "relaxed_in": "r²SCAN", "starting_structure": "a calculated one from the Alexandria database"}, "values": {"plasma_frequency_eV": 4.4, "rms_fermi_velocity_1e5_m_per_s": 6.52, "resistivity_times_mean_free_path_1e-16_ohm_m2": 17.6, "lowest_plasma_frequency_eV": 4.07, "highest_plasma_frequency_eV": 4.64, "resistivity_times_mean_free_path_along_best_axis_1e-16_ohm_m2": 15.7, "resistivity_times_mean_free_path_along_worst_axis_1e-16_ohm_m2": 22.9}, "ground_state": {"method": "r²SCAN", "program": "dft", "energy_above_hull_meV_per_atom": 68, "magnetic_order": "none"}, "notes_on_the_results": {"notes": ["The plasma frequency is 4.64 eV along c, 4.47 along a and 4.07 along b, with a root mean square of 4.40. On their own k-mesh, these sums have 0.36 states per eV and atom at the Fermi level.", "The resistivity times λ is 15.7 × 10⁻¹⁶ Ω m² along c, 15.9 along a and 22.9 along b, with a harmonic mean of 17.6."]}, "run_times": {"this_property": ["r²SCAN single point with band energies (8 atoms, 320 k-points, bands at 78 k-points): 15 s on 4 vCPUs (AMD EPYC).", "r²SCAN single point with band energies, 9 runs (8 atoms, 320 k-points): from 8 s (bands at 218 k-points) to 29 s (bands at 2,009 k-points) on 16 vCPUs (AMD EPYC), summing to 2.3 min.", "BoltzTraP2, band interpolation and Boltzmann transport, 4 runs (8 atoms, 5 bands): from 7 s (78 irreducible k-points) to 14 s (1,491 irreducible k-points) on 4 vCPUs (Intel Xeon), summing to 36 s.", "BoltzTraP2, band interpolation and Boltzmann transport (8 atoms, 5 bands, 4,017 irreducible k-points): 75 s on 32 vCPUs (AMD EPYC).", "Together these used 80 vCPU-minutes."]}}